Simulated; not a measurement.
{"formula": "TbAg2In", "space_group": "Fm-3m", "property": "surface energy and work function", "of": {"face": "(1 1 1)", "terminations": ["half a plane of Ag, with In at 1.00 Å beneath it as cut", "half a plane of Ag, with Tb at 1.00 Å beneath it as cut"]}, "method": {"name": "r²SCAN on a slab", "program": "our DFT code", "known_error": "In our r²SCAN tests, work functions were 0.2 eV too low on average and up to 0.7 (37 faces of 16 crystals), and five elements' mean surface energies within 21% of measurement; compounds' are untested."}, "notes": ["The surface stress is rough: in our test on one face of a metal, it went from 0.8 to 1.9 N/m with the mesh and the thickness.", "The cut leaves half of one plane on each side, and a face that ends in a whole plane can have very different values.", "The cut breaks 14.3 Ag–Ag (3.48 Å), 14.3 Ag–In (3.01 Å), 14.3 Tb–Ag (3.01 Å) and 14.3 Tb–In (3.48 Å) bonds per nm², for the two new faces together.", "The slab's two sides differ, so its energy and stress are their means, and any pair of numbers is in the order of the terminations.", "The slab is bare and stoichiometric. A learned potential (PET-OMat) chose its cut and starting positions, from which r²SCAN relaxed it, with its middle held. A reconstruction may have been missed, and no other thickness was tried.", "The remaining notes are on the crystal's structure and ground state.", "Tb is calculated as trivalent, with its 4f electrons held in the core, so their moment and levels are left out. Its PAW file is pslibrary's, regenerated with an added f projector that was set by agreement with VASP."], "values": {"mean_surface_energy_J_per_m2": 1.24, "work_function_eV": [4.1, 3.44], "mean_tensile_surface_stress_averaged_over_directions_N_per_m": 1.3, "outer_atoms_move_out_from_slab_middle_A": [{"Ag": -0.23}, {"Ag": -0.4}]}, "structure": {"cell": {"a": 6.951}, "sites": [["Tb", "4a", 0, 0, 0], ["Ag", "8c", 0.25, 0.25, 0.25], ["In", "4b", 0.5, 0.5, 0.5]], "relaxed_in": "r²SCAN", "starting_structure": "a measured one from the Crystallography Open Database", "slab": {"atoms": 32, "thickness_A": 16.1, "surface_cell": {"a": 4.91, "b": 8.51, "gamma": 90.0}}}, "ground_state": {"method": "r²SCAN", "program": "our DFT code", "energy_above_hull_meV_per_atom": 0, "magnetic_order_without_4f_moments": "none"}, "notes_on_the_results": {"notes": ["Another cut of this face gives 1.18 J/m², as the mean of its two sides.", "Another cut of this face gives 1.28 J/m²."]}, "run_times": {"this_property": ["The learned potential PET-OMat, first guess at the structure, which DFT may not use (4 atoms): 7 s on 4 vCPUs (AMD EPYC).", "The learned potential PET-OMat, screening and relaxations of candidate slabs, 3 runs (at most 112 atoms): from 30 s (1 face) to 1.9 min (8 faces) on 16 vCPUs (AMD EPYC), summing to 2.9 min.", "Our DFT code, r²SCAN relaxation in a fixed cell, 6 runs (cell with vacuum): from 25 s (16 atoms, 64 k-points, 4 steps) to 2.9 min (32 atoms, 40 k-points, 7 steps) on 16 vCPUs (Intel Xeon), summing to 8.4 min.", "Our DFT code, r²SCAN single point, 7 runs: from 28 s (16 atoms, 121 k-points, cell with vacuum) to 2.1 min (32 atoms, 77 k-points, cell with vacuum) on 16 vCPUs (Intel Xeon), summing to 7.4 min.", "Our DFT code, r²SCAN single point, 4 runs: from 49 s (4 atoms, 2,057 k-points) to 3.0 min (4 atoms, 2,376 k-points) on 4 vCPUs (Intel Xeon), summing to 7.0 min.", "Together these used 5.5 vCPU-hours.", "These runs were for 6 cuts of its faces together."]}}